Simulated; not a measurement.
{"formula": "CoTiTaO6", "space_group": "P4_2nm", "property": "orbital make-up of the electronic states", "method": {"name": "r²SCAN+U (U = 2.3 eV on Co and 1.4 eV on Ti), with Löwdin's projections of the states", "program": "our DFT code", "known_error": "In our tests on eleven compounds of Cr to Ni, VASP's U, which acts on other orbitals than our DFT code's, gave the d states 1 to 9 points more of the valence edge, in one made the lowest empty state another band's, and moved the d states' centre up by up to 0.4 eV and the anion's p down by up to 0.6 in the five where those were compared, while another choice of orbitals often changes a share by 10 to 60% of itself."}, "notes": ["Our DFT code projects the states on free atoms' orbitals, made orthogonal by Löwdin's method, and our own script averages over energy, so counts and shares are approximate.", "A shell's centre is the mean energy of the middle 80% of its filled states, over all its element's atoms, and its marks are the means around their 10% and 90% points. Its count includes its share of the bonds, so a formally empty shell has one too.", "What a shell has below the lowest energy that is counted, as in the 2s bands of N, O and F, is left out, so its count can be short.", "Energies are from the valence-band top, and states are counted down to −12 eV. A shell may have gaps between its marks, so its centre is a mean and needn't be a level. Weight in a distant band can pull a mark far out, and the centre too.", "The U lowers the filled states of the shell that it acts on and raises the empty ones, so these figures depend on its size.", "The shares of the highest filled and the lowest empty state are means over any states that are degenerate with them. Those within 0.3 eV can differ, since a flatter band nearby can outweigh that state.", "The rest of the states lies in shells that aren't named, such as most elements' outer s, or in no orbital, as between the atoms. Most metals' empty p shells aren't projected on, so their neighbours' counts and shares take in part of that weight.", "These states are calculated without spin–orbit coupling, which would split Ta 5d.", "The remaining notes are on the crystal's structure and ground state.", "In a compound of low-spin Fe, Co or Ni without moments, the gap in r²SCAN+U can be too wide as well as too narrow."], "structure": {"cell": {"a": 4.574, "c": 8.885}, "sites": [["Co", "2a", 0, 0, 0], ["Ti", "2a", 0, 0, 0.3305], ["Ta", "2a", 0, 0, 0.6666], ["O", "4c", 0.1915, 0.1915, 0.1645], ["O", "4c", 0.1957, 0.1957, 0.837], ["O", "4c", 0.201, 0.201, 0.5004]], "relaxed_in": "r²SCAN+U (U = 2.3 eV on Co and 1.4 eV on Ti)", "starting_structure": "a calculated one from the Alexandria database"}, "values": {"filled_shells": {"Co 3d": {"electrons_per_atom": 7.1, "centre_eV": -2.32, "lower_mark_eV": -4.9, "upper_mark_eV": -0.6}, "Ti 3d": {"electrons_per_atom": 1.8, "centre_eV": -3.69, "lower_mark_eV": -5.6, "upper_mark_eV": -1.4}, "Ta 5d": {"electrons_per_atom": 2.3, "centre_eV": -4.27, "lower_mark_eV": -5.8, "upper_mark_eV": -1.7}, "O 2p": {"electrons_per_atom": 4.9, "centre_eV": -3.03, "lower_mark_eV": -5.4, "upper_mark_eV": -0.8}}, "shares_within_0.3_eV_of_the_valence_band_top_percent": {"O 2p": 72, "Co 3d": 26, "Ti 3d": 1, "Ta 5d": 1, "the rest": 1}, "shares_within_0.3_eV_of_the_conduction_band_bottom_percent": {"Co 3d": 52, "Ti 3d": 24, "Ta 5d": 13, "O 2p": 6, "the rest": 4}, "shares_of_the_highest_filled_state_percent": {"O 2p": 96, "Co 3d": 4}, "shares_of_the_lowest_empty_state_percent": {"Co 3d": 57, "Ti 3d": 24, "Ta 5d": 15, "O 2p": 2, "the rest": 3}}, "ground_state": {"method": "r²SCAN+U", "program": "our DFT code", "energy_above_hull_meV_per_atom": 49, "magnetic_order": "none"}, "run_times": {"this_property": ["Our DFT code, r²SCAN+U single point with density of states (18 atoms, 108 k-points, 1,008-point k-mesh for the density of states): 20 s on 16 vCPUs (AMD EPYC)."]}}